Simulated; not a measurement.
{"formula": "LiTl2TbCl6", "space_group": "P2_1/c", "property": "relaxed structure and formation energy", "method": {"name": "r²SCAN+rVV10", "program": "our DFT code"}, "notes": ["A learned potential took the relaxation's first steps, and DFT finished it. No distortion of lower symmetry was looked for, except any that an order of spins or orbitals brings, so the crystal may be unstable against one.", "The values with spin–orbit coupling rest on a further run, with no atom moved. All the others leave it out. In our tests on six compounds, our DFT code and VASP differed by 0.01 eV per atom on average in the coupling's effect on the formation energy.", "The hull is built from a list of measured and predicted phases of these elements, in the same method. Most of those were relaxed by a learned potential and then loosely by DFT, which in a few left the potential's cell as it was.", "A label such as Cl1 counts that element's sites, in the structure's order.", "Tb is calculated as trivalent, with its 4f electrons held in the core, so their moment and levels are left out. Its PAW file is pslibrary's, regenerated with an added f projector that was set by agreement with VASP.", "Holding 4f in the core leaves false steps in formation energy from one lanthanide to the next. The energy above the hull mostly cancels these steps. A frozen 4f shell overstates the lanthanides' contraction. In our r²SCAN tests against measured cells, insulators' volumes were typically 2% too large with Pr or Nd and 1 to 2% too small with Dy to Tm, against 0.5% too large with Y, La or Lu.", "The gap in r²SCAN+rVV10 is usually too narrow, but the 4f levels that are left out, above all Pr's and Tb's, can really lie inside a wide gap, and make the real one narrower still.", "With spin–orbit coupling a gap in r²SCAN+rVV10 is usually too narrow, so it needn't be nearer the real one than the gap without.", "Its values with spin–orbit coupling are our DFT code's without it, plus the changes that VASP finds in r²SCAN, since our DFT code can't add it with our PAW files that hold 4f electrons in the core."], "structure": {"cell": {"a": 7.118, "b": 7.225, "c": 12.419, "beta": 124.73}, "sites": [["Li", "2a", 0, 0, 0], ["Tl", "4e", 0.2378, 0.0471, 0.7484], ["Tb", "2d", 0.5, 0, 0.5], ["Cl", "4e", 0.1709, 0.2121, 0.4684], ["Cl", "4e", 0.258, 0.704, 0.4692], ["Cl", "4e", 0.3081, 0.0059, 0.2456]], "relaxed_in": "r²SCAN+rVV10", "before_relaxation": {"source": "a calculated one from the Alexandria database", "space_group": "P2_1/c", "cell": {"a": 7.284, "b": 7.427, "c": 12.635, "beta": 125.01}, "sites": [["Li", "2a", 0, 0, 0], ["Tl", "4e", 0.237, 0.0511, 0.748], ["Tb", "2d", 0.5, 0, 0.5], ["Cl", "4e", 0.1749, 0.2114, 0.4658], ["Cl", "4e", 0.2558, 0.7109, 0.4663], ["Cl", "4e", 0.3144, 0.0113, 0.2475]]}}, "values": {"formation_energy_eV_per_atom": -2.019, "energy_above_hull_meV_per_atom": 21, "band_gap_eV": 4.51, "gap_is_direct": false, "least_direct_gap_eV": 4.74, "density_g_per_cm3": 4.98, "volume_Å3_per_atom": 26.25, "magnetic_order_without_4f_moments": "none", "formation_energy_with_spin_orbit_eV_per_atom": -1.987, "band_gap_with_spin_orbit_eV": 4.29, "least_direct_gap_with_spin_orbit_eV": 4.46, "dimensions_of_bonding": 3, "is_polar": false, "nearest_neighbours_Å": {"Li–Cl": 2.55, "Tb–Cl": 2.63, "Tl–Cl": 3.21}, "neighbours": {"Li": "6 Cl at 2.55 Å [LiCl₆ octahedron]", "Tl": "8 Cl at 3.21 to 3.49 Å [2 more Cl at 3.95 to 4.03 Å]", "Tb": "6 Cl at 2.63 Å [TbCl₆ octahedron]", "Cl1": "1 Li at 2.55 Å, 1 Tb at 2.63 Å and 3 Tl (1 at 3.21, 1 at 3.44 and 1 at 3.49 Å)", "Cl2": "1 Li at 2.55 Å, 1 Tb at 2.63 Å and 3 Tl (1 at 3.22 and 2 at 3.48 Å)", "Cl3": "1 Li at 2.55 Å, 1 Tb at 2.63 Å and 2 Tl at 3.21 and 3.27 Å"}, "lowest_mixture_of_other_formulas": [{"formula": "Tl2TbCl5", "space_group": "Pnma", "share_of_atoms": 0.8, "formation_energy_eV_per_atom": -2.019, "structure_is_from": "Alexandria"}, {"formula": "LiCl", "space_group": "Fm-3m", "share_of_atoms": 0.2, "formation_energy_eV_per_atom": -2.126, "structure_is_from": "the Materials Project"}], "energy_above_that_mixture_meV_per_atom": 21}, "notes_on_the_results": {"notes": ["Through its 6 Cl, Li shares faces with 2 Tl, edges with 4 Tl, and corners with 2 Tl and 6 Tb. Through its 8 Cl, Tl shares faces with 1 Li and 1 Tb, edges with 2 Li, 4 Tl and 2 Tb, and corners with 1 Li, 6 Tl and 1 Tb. Through its 6 Cl, Tb shares faces with 2 Tl, edges with 4 Tl, and corners with 6 Li and 2 Tl.", "The formation energy is relative to bcc Li, hcp Tl, hcp Tb (taken without spin, though weak 5d moments would lower that metal by about 20 meV per atom in r²SCAN with 4f frozen) and Cl₂ molecules.", "Another structure of this formula, one built by analogy with a form of LiTl₂YCl₆, in space group P-1, lies 3 meV per atom above the crystal, which counts as a tie, and has nearly the same volume.", "No moments survive from a start with parallel spins.", "The band gap is indirect, from a point near k = (0, 0.33, 0) to the zone-boundary point k = (0.5, 0, 0). The least direct gap lies at Γ. Here k is in the reciprocal axes of the conventional cell.", "In VASP's r²SCAN, the gap with spin–orbit coupling is 4.36 eV, against 4.59 eV without it. Its band edges weren't searched for again with spin–orbit coupling, so its gap with that may be too wide."], "on_the_method": {"known_error": "On compounds with a large volume per atom in our tests, it missed measured formation enthalpies by 0.06 eV per atom and volumes by 1.7% on average. Its competing phases and elements may have used any of our builds. Put on one zero, their energies agreed within 0.13 meV per atom in nine of ten, but about one magnetic run in fifty ended in another state."}}, "run_times": {"relaxation_and_ground_state": ["The learned potential PET-OMat, first guess at the structure, which DFT may not use (20 atoms): 6 s on 4 vCPUs (Intel Xeon).", "Our DFT code, r²SCAN+rVV10 single point (20 atoms, 24 k-points, spin-polarised): 15 s on 16 vCPUs (Intel Xeon).", "Our DFT code, r²SCAN+rVV10 relaxation, 2 runs (20 atoms): 11 s (72 k-points, 2 steps) and 23 s (24 k-points, 7 steps) on 16 vCPUs (Intel Xeon).", "Our DFT code, r²SCAN+rVV10 single point with band energies, 3 runs (20 atoms, 24 k-points): from 9 s (bands at 9 k-points) to 31 s (bands at 55 k-points) on 16 vCPUs (Intel Xeon), summing to 55 s."]}}